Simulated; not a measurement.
{"formula": "Bi7Ta3O18", "space_group": "C2/m", "property": "point defect", "of": {"defect": "Bi vacancy", "site": ["Bi", "8j", 0.1454, 0.2476, 0.3386]}, "method": {"name": "r²SCAN supercell at one k-point, searched from several starting structures in PBEsol, corrected for its size, and set against HSE06's band edges, with the energies of the states that are stable or nearly so from a larger supercell of 224 atoms", "program": "VASP 6.6.1, with our DFT code for the band edges and the permittivity, and pydefect 0.10.1 for the correction", "known_error": "This sort of defect wasn't checked systematically, but donors' levels deeper than 0.1 eV were 0.4 eV from measured ones on average, and anion vacancies' 0.6 eV; formation energies were 0.5 eV off for Schottky and Frenkel pairs, nearly all in halides, and a like calculation of neutral oxygen vacancies was 0.8 eV off; those tests had no larger supercell."}, "notes": ["At a charge of −1 or above, the vacancy's holes can bond the anions around it in many ways. So further starting structures brought those anions together, or moved one towards the empty site. The most promising new structures, if any, were also relaxed in r²SCAN, and count where it finds them clearly lower. A still lower one isn't ruled out.", "The remaining notes are on the crystal's structure and ground state.", "With spin–orbit coupling a gap in r²SCAN is usually too narrow, so it needn't be nearer the real one than the gap without."], "caution": "Some of these results are doubtful; see the notes after them.", "structure": {"cell": {"a": 32.29, "b": 7.612, "c": 6.66, "beta": 93.68}, "sites": [["Bi", "4i", 0.0514, 0, 0.1481], ["Bi", "4i", 0.1467, 0, 0.8189], ["Bi", "4i", 0.2482, 0, 0.5236], ["Bi", "4i", 0.3387, 0, 0.1873], ["Bi", "4i", 0.4441, 0, 0.9041], ["Bi", "8j", 0.1454, 0.2476, 0.3386], ["Ta", "4e", 0.25, 0.25, 0], ["Ta", "8j", 0.0563, 0.2498, 0.6154], ["O", "4h", 0, 0.2228, 0.5], ["O", "4i", 0.0686, 0, 0.5549], ["O", "4i", 0.1159, 0, 0.1639], ["O", "4i", 0.1689, 0, 0.5078], ["O", "4i", 0.2652, 0, 0.9594], ["O", "4i", 0.3169, 0, 0.5115], ["O", "4i", 0.3811, 0, 0.9289], ["O", "4i", 0.4516, 0, 0.3316], ["O", "8j", 0.0515, 0.1981, 0.8923], ["O", "8j", 0.0719, 0.2887, 0.3142], ["O", "8j", 0.1191, 0.2904, 0.642], ["O", "8j", 0.1902, 0.2038, 0.921], ["O", "8j", 0.2396, 0.2012, 0.2851]], "relaxed_in": "r²SCAN", "starting_structure": "a calculated one from the Materials Project"}, "values": {"host_band_gap_eV": 3.54, "stable_charges": null, "transition_levels": [{"charges": "-2/-3", "above_valence_band_eV": null, "below_conduction_band_eV": null}], "formation_energy_with_fermi_level_at_valence_band_top_eV": {"+1": 3.01, "-2": null, "-3": 5.33}, "formation_energy_with_fermi_level_in_mid_gap_eV": 0.02, "growth_for_these_energies": {"favours_the_defect": "most", "chemical_potentials_from_elements_at_0_K_eV": {"Bi": -1.59}, "in_equilibrium_with": ["O₂ gas at 1000 K and 1 bar", "solid Bi₃TaO₇ (structure by analogy)", "solid Bi₄Ta₂O₁₁ from the Materials Project"]}, "opposite_growth": {"chemical_potentials_from_elements_at_0_K_eV": {"Bi": 0.0}, "in_equilibrium_with": ["elemental Bi"], "adds_to_formation_energy_eV": 1.59}}, "ground_state": {"method": "r²SCAN", "program": "our DFT code", "energy_above_hull_meV_per_atom": 4, "magnetic_order": "none"}, "notes_on_the_results": {"notes": ["Charges from +1 to −3 were calculated, in a supercell of 112 atoms whose images lie 10.1 Å apart. There, at one mean-value k-point, away from Γ, VASP relaxed 106 defect structures with PBEsol, and then, with r²SCAN, the best at each charge that the defect held. A relaxation stops, often at its first step in the second functional, once it is predicted to gain under 4 meV more in the first or 8 meV in the second, and that gain is counted. One that runs out of steps may have up to 50 meV left. The size correction (after Kumagai and Oba) uses a static permittivity taken as 53 to 111 by axis. In our DFT code's perturbation theory with r²SCAN a polar vibration is too near zero in frequency to fix the permittivity, and that vibration is taken as real and very soft. Each of three sites of Bi had its own search through the charges. The numbers here are for the site Bi6, on which the defect costs least in r²SCAN, to within 0.1 eV, in mid-gap. Of the six sites that Bi has, only three were calculated.", "Aligned by the mean electrostatic potential, HSE06's valence-band top lies 0.46 eV below r²SCAN's, and its conduction-band bottom 0.22 eV above r²SCAN's, whose gap is 2.85 eV with the supercell's settings. These values leave out spin–orbit coupling, which narrows the ground state's gap by 0.31 eV. Unless it is said below, a deep level stays put while those edges move, so its depth changes by that edge's shift.", "With r²SCAN, VASP also relaxed the states that are stable or nearly so in a larger supercell, of 224 atoms whose images lie 15.2 Å apart, and corrected them likewise. That changed their energies by −0.05 eV at +1, −0.16 eV at 0, −0.11 eV at −1 and −0.06 eV at −3. The results include those changes, while the structures, the relaxation that follows a capture and any other state's energy are the first cell's. Counting from the valence-band top, the first cell alone gave (+1/0) at 0.36 eV; (0/−1) at 0.49 eV; (−1/−3) unsettled at 0.74 eV. Not all of that is settled. A still larger cell might move (+1/0) by up to as much again, either way.", "The level (−2/−3) isn't settled: at a charge of −2, the search for a trapped hole found only one that has at most a quarter of its orbital on any one atom, and whose depth this method can't give. Such a carrier can still be a small polaron that one atom shares with its neighbours. By r²SCAN or r²SCAN+rVV10, with the self-interaction taken out, most that we examined had over two thirds of their orbital on seven atoms. Whatever that state's energy, the charges −1 and −3 cross 0.77 eV above the valence-band top and 2.77 eV below the conduction-band bottom.", "At a charge of −3, its 6 nearest O (at first 2.27 to 2.72 Å away) move about 0.25 Å outwards. At a charge of −1, its 6 nearest O (at first 2.27 to 2.72 Å away) move by 0.1 to 0.4 Å outwards. At a charge of 0, with one unpaired electron and 53% of the atoms' spin on two O and one Bi, its 6 nearest O (at first 2.27 to 2.72 Å away) move by 0.1 to 0.4 Å outwards. At a charge of +1, with two unpaired electrons and 90% of the atoms' spin on two O, one O atom nearby moves 1.3 Å towards the site, and then has 1 O at 1.23 Å, while one other O atom moves 1.2 Å towards the site.", "These energies put the crystal 4 meV per atom above its competing phases of other formulas, which is within the functional's error, so it is taken as level with them, which narrows the chemical potentials' range or fixes them.", "At a charge of 0 the defect can capture an electron from the conduction-band bottom, which frees 3.00 eV. Its luminescence isn't settled, since its level (0/−1) turns on whether one of its orbitals moves with a band edge, which is in doubt, so these numbers are only for information. The atoms then move, by 2.6 amu^½ Å in mass-weighted distance, and give 0.64 eV to phonons, so the emission peaks at 2.36 eV. Of that relaxation, 0.21 eV is the correction for the cell's size, mostly for the ions' polarisation beyond it. The motion and its forces are only those within the cell. By the forces that set off that motion, the phonons' mean energy is 61 meV, and so the Huang–Rhys factor is 11. That makes the band 0.47 eV wide at half its height in the cold, and 0.51 eV at 300 K. The two states' parabolas cross 2.2 eV up, which is the classical barrier to capture without light. Any error in HSE06's gap passes into these energies.", "The levels on the other sites are only for information, and are from r²SCAN's energies in the first supercell, counted from HSE06's valence-band top. On Bi2 it costs 0.28 eV more in mid-gap, and has (+2/+1) at 0.27 eV; (+1/−1) at 0.72 eV; (−1/−3) unsettled at 0.74 eV, though that isn't settled. On Bi5 it costs 0.63 eV more in mid-gap, and has (+1/0) at 0.83 eV; (0/−3) at 0.84 eV, though that isn't settled. On Bi2 the levels aren't settled, since the perfect crystal itself gains by the distortion that the defect sets off. On Bi5 the levels aren't settled, since at a charge of +1 the whole cell rearranged. Started from the same rearrangement, the perfect supercell gains nothing that matters in PBEsol, so the rearrangement is the defect's own, and reaches too far for this cell. Another site is within 0.1 eV of the cheapest somewhere in the gap, and its donor and acceptor levels may differ from the reported site's by over 0.25 eV, so the real crystal may have both sites' levels. So a lower state on another site may have been missed.", "These further numbers aren't settled. A state at a charge of −2 isn't counted, since a carrier might trap itself more deeply. If it is counted, then by r²SCAN's own states, at +1, 0, −1, −2 and −3, the metastable (−2/−3) lies 0.07 eV above the valence-band top. A carrier in a wide orbital is counted from its band edge there, and moves with it from r²SCAN to HSE06. The energy of a hole in a wide orbital depends on the cell. At its one k-point, the perfect crystal's highest filled level lies 0.00 eV below the valence-band top. At a charge of −2 the search for a trapped hole found one that is bound by 0.48 eV, but only 23% of it lies on its leading atom. The distortion that traps the hole costs 0.77 eV, so that its light would peak at 2.29 eV.", "Whether a charge more positive than −2 is stable isn't known, since that turns on an energy that this method can't give.", "These numbers aren't settled, and are only for information. The charges that came out stable are +1, 0, −1 and −3. With the Fermi level at the valence-band top, the formation energy came out at 3.27 eV at a charge of 0, 3.80 eV at −1 and 5.29 eV or less at −2. A bound isn't a run's energy, but that of the next charge with a weakly bound carrier added. Counted from the valence-band top, the runs put the level (+1/0) at 0.26 eV, the level (0/−1) at 0.54 eV and the level (−1/−3) at 0.77 eV.", "O₂ is taken as no richer than at 1000 K and 1 bar, and all else is at 0 K. With the Fermi level less than 1.76 eV below the conduction-band bottom its energy is below zero, so it would form until it had pushed the Fermi level back.", "Each charge's spin was chosen at a k-point that splits degenerate levels, and in PBEsol unless another came close there, so a higher one may be the true one. Only the nearest neighbours are listed, so longer bonds may be left out. An element's sites are numbered in the order in which the structure lists them. In such a compound of Bi and Ta, HSE06's gap may be too wide as well as too narrow, and the levels' depths err with it. The edges' error also passes into the formation energies of charged states, and of those with a shallow or localised carrier.", "Another form of this crystal is 1 meV per atom lower, so this one may be unstable to a distortion that this supercell can't hold.", "The remaining notes are on the crystal's structure and ground state.", "The ground state's band edges weren't searched for again with spin–orbit coupling, so its gap with that may be too wide.", "Without spin–orbit coupling, a wide gap in r²SCAN of an oxide of Bi is typically within about 10% of the measured edge of absorption."]}, "run_times": {"this_property": ["Our DFT code, r²SCAN single point (56 atoms, 12 k-points): 10 s on 16 vCPUs (AMD EPYC).", "Our DFT code, HSE06 single point with band energies (56 atoms, 12 k-points, bands at 5 k-points): 8.0 min on 32 vCPUs (AMD EPYC).", "Our DFT code, r²SCAN single point with band energies (56 atoms, 25 k-points, bands at 4 k-points): 17 s on 16 vCPUs (AMD EPYC).", "Our DFT code, r²SCAN DFPT Γ-point phonons, permittivity and Born charges with their ground state (56 atoms, 25 k-points, further k-points of its own for the field's response): 9.6 min on 16 vCPUs (AMD EPYC).", "pydefect, finite-size charge corrections, 146 runs: 2 to 11 s each on 4 vCPUs, summing to 7.2 min.", "Its runs, timed or not, include those on the perfect crystal, and any on an element, but not those behind its hull of competing phases."]}}